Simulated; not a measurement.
{"step": "Si2H6* + Br* → SiH3SiH2* + HBr*", "face": "ZrSi₂(021)", "about": "Part of a network of reactions for the thermal atomic layer deposition of ZrSi2 on itself. The slab was cut from the crystal at rev-vdW-DF2's lattice (a = 3.698, b = 14.789, c = 3.674 Å), and is 8.9 Å thick, with its lowest 56% of atoms held and Si outermost. In rev-vdW-DF2 it had the lowest surface energy, by only 2.8%, of 36 endings of 9 low-index faces that aren't polar, each in its smallest cell, at chemical potentials midway between those of the film's equilibria with its two neighbouring solids. In rev-vdW-DF2's tests of this slab with Cl, CO and an adatom, a finer k-mesh than the energies' moved an energy of adsorption by up to 0.02 eV (1.3%), a wider cell (where the site was the same) by 0.03 eV (2.3%), and more held layers by 0.10 eV (7.1%), where the percentages are of those energies' mean size. By rev-vdW-DF2's static energies this ending would take up more Si even at the film's Si-poor limit, so a lone fragment here binds to a face that would probably be partly covered.", "method": "Plane-wave PAW DFT in our DFT code. rev-vdW-DF2 made the structures and vibrations, from starts that learned potentials proposed, and r²SCAN+rVV10, optB88-vdW and RPBE are single points on those structures. optB88-vdW is close kin to rev-vdW-DF2, so their agreement shows little, and RPBE has no dispersion, so it binds large fragments too weakly. A star marks what is adsorbed. Each fragment is alone in its cell on a clean face, where a film that grows is crowded and rough. Energies are electronic, with no zero-point energy unless they say so. The slab is Zr18Si36, with its lowest 30 atoms held, in a cell of 0.92 nm² by 27.5 Å, with a dipole correction. Its k-mesh is 2×2 shifted for structures and 3×3 for energies, which are extrapolated from a Gaussian smearing of 0.2 eV. Each energy had a search for lower electronic states. rev-vdW-DF2's also tested for a magnet, and the other methods have spin only where it found one. Wavenumbers are with the slab held still, so by the reduced mass the stretch of a bond to one of its atoms is too low, by up to about half where that atom is much the lighter. Reactants and products are each at their lowest found, and apart, from runs that aren't among those timed here. For a metal complex that any cycle doses, a whole silane, H2, O2, O3 and N2O, that is only among the forms in which it lands from the gas. Atoms count as bonded within 1.22 times the sum of their covalent radii plus 0.1 Å, and hollows of different stacking aren't told apart.", "search": "The learned potential PET-MAD began 36 scans and 80 guesses with the bonds half made, and refined the lowest. Another learned potential climbed from 32 copies of the lowest tops. DFT tried 2 of the lowest paths, and a lower one may exist. Moves between sites and conformers are taken to be faster than the step. One calculator jumped between all these structures, which is the likely cause of any warning on its trajectory's energy.", "known_errors": ["Against 15 barriers of small molecules on Ru, Rh, Ir and NiAl, derived from measurements (three are those of functionals that match molecular beams, one of them RPBE), the mean absolute error was 0.41 eV (46% of the mean size) in rev-vdW-DF2, 0.50 (55%) in r²SCAN+rVV10, 0.35 (39%) in optB88-vdW and 0.16 (18%) in RPBE. On average rev-vdW-DF2 put the 7 from the gas 0.56 eV (77%) too low, the 5 splittings on the surface 0.29 eV (31%) too low and the 3 recombinations 0.28 eV (22%) too high. In rev-vdW-DF2, 29 differences between them of over 0.2 eV (0.87 on average) were 58% off, and 86% had the right sign. So rev-vdW-DF2 missed our pass mark (0.2 eV and 25%, with differences under 50% off and 85% right in sign). RPBE met it. Trends between faces are barely tested. No measured case had a halogen, a precursor or a large ligand, or was on Mo or a silicide.", "A random 162 steps were searched again on PET-MAD alone, about three times as hard and from another seed. In rev-vdW-DF2 its top was over 0.1 eV lower (about 14% of a typical barrier) in 24, and that much higher in 11. Only 10 of the lower ones were converged saddles that lead to the products, and those were at most 0.5 eV lower.", "As a test of the program alone, VASP made r²SCAN+rVV10 single points on the same structures for 1099 steps of smaller fragments without spin. Its barriers differed from our DFT code's by a mean 0.004 eV (0.6% of their mean size), and by at most 0.03."], "outcome": "On the lowest proposed path DFT couldn't converge this step's saddle, so the barrier is only an estimate, which may be too high or too low. The top is no stationary point: DFT relaxed it with its reacting coordinates held where PET-MAD's path was highest, and with springs on any other bond within the adsorbate that was about to part. ", "reaction_energy_eV": {"rev-vdW-DF2": 0.63, "r²SCAN+rVV10": 0.69, "optB88-vdW": 0.7, "RPBE": 0.57, "range": "0.13 eV, 20% of their mean size (0.07 eV without RPBE)", "signs": "agree"}, "in_rev-vdW-DF2": {"apart": {"Si2H6*": "Si to 1 Zr (×2); H to 1 Zr (×2)", "Br*": "Br to 1 Si and 1 Zr", "HBr*": "Br to 1 Zr", "SiH3SiH2*": "Si to 1 Si and 1 Zr; H to 1 Zr (×2); Si to 1 Zr"}, "at_the_top": {"bonds_to_the_slab_Å": {"H2–Zr(s)": [2.17], "Si5–Si(s)": [2.31], "Si5–Zr(s)": [3.03], "H6–Zr(s)": [2.19]}, "own_bonds_Å": {"Si1–H2": 1.54, "Si1–H3": 1.5, "Si1–H4": 1.49, "Si1–Si5": 2.34, "Si5–H6": 1.57, "Si5–H8": 1.5, "H7–Br9": 1.43}, "bader_charge_e": -0.26, "bader_charges_e": {"Si1": 1.86, "H2": -0.68, "H3": -0.62, "H4": -0.63, "Si5": 1.17, "H6": -0.65, "H7": 0.1, "H8": -0.62, "Br9": -0.19}, "work_function_eV": {"clean": 4.95, "with_it": 4.7}, "d_band_centre_of_the_bonded_atoms_when_clean_eV": 1.29, "largest_move_of_a_slab_atom_Å": 0.18, "wavenumbers_cm-1": "250i 196i 15 38 44 84 96 128 159 277 304 411 446 484 553 578 669 752 879 947 1004 1681 1915 2116 2122 2155 2341", "structure_Å": "Si1 0.00 0.00 2.15; H2 0.59 0.74 0.93; H3 -0.48 1.15 2.98; H4 1.14 -0.68 2.83; Si5 -1.85 -1.22 1.40; H6 -1.39 -2.66 0.98; H7 0.58 -5.23 1.91; H8 -2.98 -1.45 2.35; Br9 1.22 -4.85 3.14; Zr(s) 0.69 0.36 -1.20; Zr(s) -1.38 -2.70 -1.20; Si(s) -2.12 -0.05 -0.58"}}, "notes": ["Si2H6* is taken as it lands from the gas, with no full bond from its Si to the slab. A form with one may be much lower, and may be the one in which it lands on another face."], "doubts": ["Some of these results are doubtful; see the notes after them."], "notes_on_the_results": {"doubts": ["Si2H6* has a pose 0.50 eV lower in rev-vdW-DF2 that counts as broken, though its Si–Si distance is only 3.02 Å, so its energy depends on where a bond is taken to end."]}, "run_times": ["a search for a fragment's poses with the learned potential PET-MAD (62 atoms): 143 s on 16 vCPUs (Intel Xeon).", "a search for a step's saddles with the learned potential PET-MAD (63 atoms): 2,507 s on 16 vCPUs (Intel Xeon).", "rev-vdW-DF2 search for a saddle and its ends in our DFT code, with the learned potential PET-MAD choosing the steps, 2 runs (63 atoms): 1,111 to 1,138 s each on 16 vCPUs (AMD EPYC, Intel Xeon).", "rev-vdW-DF2 relaxation of a slab in our DFT code (54 atoms): 18 s on 16 vCPUs (AMD EPYC).", "rev-vdW-DF2 single point on a slab in our DFT code, with a search for lower electronic states, 3 runs (54 to 63 atoms): 10 to 330 s each on 16 vCPUs (AMD EPYC, Intel Xeon).", "r²SCAN+rVV10 single point on a slab in our DFT code, with a search for lower electronic states, 2 runs (54 to 63 atoms): 189 to 227 s each on 16 vCPUs (Intel Xeon).", "optB88-vdW single point on a slab in our DFT code, with a search for lower electronic states, 2 runs (54 to 63 atoms): 48 to 75 s each on 16 vCPUs (Intel Xeon).", "RPBE single point on a slab in our DFT code, with a search for lower electronic states, 2 runs (54 to 63 atoms): 37 to 42 s each on 16 vCPUs (Intel Xeon).", "searches for saddles and their ends with a learned potential, and not DFT (63 atoms): 37 s on one shared H100.", "rev-vdW-DF2 force constants of an adsorbate by finite differences in our DFT code, 2 runs (63 atoms): 233 to 722 s each on 16 vCPUs (AMD EPYC, Intel Xeon)."]}